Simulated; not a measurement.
{"film": "amorphous Ga–Zn oxide (Ga:Zn = 2:1)", "defect": "an oxygen vacancy", "method": "Plane-wave PAW DFT in VASP 6.6.1, with the potentials In_d, Ga_d_GW, Zn, O and H, at 450 eV, in a periodic amorphous cell of about 72 metal atoms, made self-consistent at the one k-point (¼, ¼, ¼). Each run begins with a rough one in PBEsol, which in a charged cell gives a BRMIX warning, as it starts from neutral atoms. Every run is a single point at a structure that r²SCAN relaxed in our DFT code, in a cell that a learned potential had quenched. A defect's structure is a minimum from a search about one site. It needn't be the lowest there, nor its charge the stable one. The cell has one defect for about 100 O, and a uniform background cancels any charge. Its O are matched to the perfect film's by the least movement, which also names any vacant site, and a distance from the defect is from the nearest of that site and its H. The O K edge is the absorption of X-rays by one O's 1s electron, in the dipole approximation, as the mean of three polarisations. The cell is made self-consistent, without spin, with a whole 1s electron or half of one taken from that O and from the cell, in the meta-GGA r²SCAN or LAK. With that density held, the empty levels are found at four special k-points. A line's energy is its level, plus the cost in total energy of the whole hole in the same functional, plus one constant for each method, which puts crystalline ZnO's highest peak at 537.6 eV, the median of seven published spectra, which span 1.1 eV. Lines are Gaussians, 1 eV wide at half height, and there are no vibrations or excitations of a second electron. Everything is for 528 to 548 eV. The edge is where the cross-section first reaches 0.25 Mb, the mean energy is weighted by it, and a peak is a maximum that stands out by 3% of the highest. An initial-state shift is the depth of r²SCAN's 1s level with no hole, less the mean in the perfect cell. For that, the levels of the half of the atoms that lie furthest from the defect are aligned with the perfect cell's. The O is the hydroxyl's, or at a vacancy the one within 4 Å whose level the vacancy changes most, up or down. It's compared with the O at the same site of the perfect film. A film's spectrum would be the mean over all its O. The initial-state shifts aren't corrected for the charged defect's periodic images or background. In, Ga and Zn count as bonded to O within 2.65, 2.35 and 2.5 Å, and to H within 2.45, 2.2 and 2.25, and H to O within 1.3.", "film's_making": "The film is modelled by 8 cubic, periodic and stoichiometric cells of 168 atoms, with no surface and no hydrogen of their own. A learned potential cooled each from a melt, at 10 K/ps from 1,900 to 700 K, at no pressure. r²SCAN relaxed the cells to zero pressure, though a cube keeps a shear stress of about 1 GPa, and aged them: it put a vacancy (neutral, and +2) or a proton at each O, or a hydride beside each metal atom, relaxed, undid that and relaxed again, and kept any form that was over 0.04 eV lower with no O–O or metal–metal bond. A wider search can still find lower ones. A sputtered or ALD film isn't made so, and its structure may differ.", "known_errors": "At three sites in r²SCAN with a whole hole, a 3×3×3 mesh in place of the four k-points changed the cross-section by 1% on average, and moved the edge and peaks by at most 0.1 eV, though a faint peak can come or go. No larger cell was tried, and no second code has repeated a spectrum.", "lab_check": "Six measured peaks of crystalline β-Ga₂O₃, In₂O₃ and Mg(OH)₂ were compared with our nearest ones. On the scale that we had fixed beforehand, from the highest peaks of ZnO and MgO, r²SCAN's with a whole hole were 1.0 eV off on average, or 30% of the peaks' spacing, which misses our bar of 15%. That matched different peaks of MgO, so after seeing the spectra we set the scale here on ZnO alone. On it the miss is 0.5 eV (15%) with a whole hole in either functional, which is no fresh test. Half a hole does as well on the oxides, but gives no separate first peak in the hydroxide. The heights weren't checked, and we found no measured spectrum of a film like these or of a defect.", "series": "O K edges: oxygen vacancies in amorphous Ga–Zn oxide (Ga:Zn = 2:1)", "cell": {"name": "cell 6, site 112", "atoms_with_no_defect": "Ga48 Zn24 O96", "side_Å": 12.84, "film's_density_g/cm³": 5.08}, "charge": "+2", "metals_about_the_vacant_site_in_the_perfect_film": "Ga3", "atoms_within_4_Å_of_the_defect_or_described_below,_by_their_numbers_in_this_cell,_xyz_in_Å": "the vacant site: 0.00 0.00 0.00; O 122: -0.63 -2.42 0.34; O 114: 0.63 2.64 -0.23; Ga 39: 1.36 0.37 2.33; Ga 1: 1.84 1.55 -1.31; O 90: -0.11 1.43 2.48; O 130: -2.57 0.75 1.07; O 113: 2.45 1.12 1.06; O 126: 2.62 -0.09 -1.57; O 100: 0.69 -1.26 2.76; Ga 29: -3.24 -0.11 -0.34; Zn 50: -1.71 0.39 2.75; Ga 25: -0.29 2.96 1.44; Ga 4: 0.75 -3.24 -0.47; Zn 51: -0.77 -2.48 2.23; O 139: 0.85 1.84 -2.84; O 158: -2.87 -1.65 -1.19; O 75: -2.89 0.99 -1.89; Ga 33: 3.38 -1.34 -0.44; O 165: -0.52 -0.77 -3.57; Zn 65: -2.27 -0.69 -2.86; Ga 36: -2.00 -3.23 -0.87; O 133: 2.49 -2.90 -0.80", "O": "atom 126", "is": "the most changed O within 4 Å", "neighbours_(and_how_many_O_each_metal_has)": "Ga at 1.83 Å (4 O), Ga at 1.85 Å (4 O), Zn at 1.97 Å (4 O)", "from_the_defect_Å": 3.06, "in_the_perfect_film": "Ga at 1.83 Å (4 O), Ga at 1.89 Å (5 O), Zn at 1.94 Å (4 O)", "moved_from_there_Å": 0.16, "initial-state_shift_in_r²SCAN_eV": 0.44, "of_which_the_change_from_the_perfect_film_eV": 0.46, "absorption_in_the_perfect_film": {"cross-section_in_Mb_at_every_0.5_eV_from_528_eV": {"r²SCAN, whole hole": "0.00 0.00 0.00 0.00 0.00 0.00 0.00 0.01 0.05 0.14 0.34 0.70 1.07 1.21 1.13 0.95 0.86 0.87 0.86 0.84 0.85 0.83 0.74 0.61 0.54 0.51 0.49 0.46 0.43 0.41 0.40 0.39 0.37 0.40 0.40 0.35 0.32 0.32 0.34 0.34 0.33", "r²SCAN, half a hole": "0.00 0.00 0.00 0.00 0.00 0.00 0.01 0.03 0.08 0.15 0.29 0.50 0.74 0.95 1.05 1.00 1.04 1.09 1.00 0.97 1.03 1.06 0.98 0.84 0.72 0.67 0.65 0.65 0.59 0.54 0.52 0.47 0.49 0.51 0.47 0.41 0.38 0.39 0.40 0.37 0.37", "LAK, whole hole": "0.00 0.00 0.00 0.00 0.00 0.00 0.00 0.01 0.06 0.17 0.38 0.74 1.09 1.18 1.06 0.92 0.89 0.87 0.82 0.78 0.80 0.78 0.70 0.58 0.51 0.48 0.47 0.45 0.43 0.40 0.39 0.37 0.35 0.38 0.37 0.34 0.32 0.32 0.34 0.34 0.32"}, "peaks_in_eV_(and_Mb)": {"r²SCAN, whole hole": "534.5 (1.21), 544.7 (0.41)", "r²SCAN, half a hole": "534.9 (1.05), 536.4 (1.09), 538.4 (1.06), 544.4 (0.51)", "LAK, whole hole": "534.4 (1.19)"}, "edge_eV": {"r²SCAN, whole hole": 532.81, "r²SCAN, half a hole": 532.89, "LAK, whole hole": 532.74}, "mean_energy_eV": {"r²SCAN, whole hole": 538.76, "r²SCAN, half a hole": 539.21, "LAK, whole hole": 538.71}}, "absorption_with_the_defect": {"cross-section_in_Mb_at_every_0.5_eV_from_528_eV": {"r²SCAN, whole hole": "0.00 0.00 0.00 0.00 0.00 0.00 0.00 0.02 0.06 0.17 0.40 0.73 1.07 1.16 1.12 1.06 1.00 0.94 0.83 0.76 0.74 0.71 0.64 0.61 0.56 0.46 0.37 0.35 0.37 0.40 0.41 0.37 0.36 0.40 0.42 0.41 0.38 0.38 0.41 0.40 0.35", "r²SCAN, half a hole": "0.00 0.00 0.00 0.00 0.00 0.00 0.00 0.03 0.08 0.19 0.33 0.55 0.78 0.89 1.00 1.10 1.20 1.23 1.09 0.96 0.96 0.90 0.86 0.85 0.76 0.60 0.51 0.47 0.47 0.50 0.48 0.44 0.46 0.50 0.50 0.47 0.45 0.47 0.49 0.44 0.39", "LAK, whole hole": "0.00 0.00 0.00 0.00 0.00 0.00 0.00 0.03 0.08 0.20 0.45 0.82 1.13 1.13 1.06 1.01 0.96 0.91 0.80 0.72 0.70 0.67 0.61 0.58 0.54 0.44 0.36 0.36 0.38 0.40 0.37 0.34 0.33 0.37 0.41 0.41 0.39 0.39 0.40 0.38 0.34"}, "peaks_in_eV_(and_Mb)": {"r²SCAN, whole hole": "534.4 (1.17), 542.8 (0.41), 545.0 (0.42), 547.2 (0.42)", "r²SCAN, half a hole": "536.3 (1.24), 544.7 (0.51), 546.8 (0.49)", "LAK, whole hole": "534.2 (1.15), 542.4 (0.40), 545.2 (0.41)"}, "edge_eV": {"r²SCAN, whole hole": 532.7, "r²SCAN, half a hole": 532.74, "LAK, whole hole": 532.62}, "mean_energy_eV": {"r²SCAN, whole hole": 538.79, "r²SCAN, half a hole": 539.2, "LAK, whole hole": 538.7}}, "change_from_the_perfect_film_eV": {"edge": {"r²SCAN, whole hole": -0.11, "r²SCAN, half a hole": -0.15, "LAK, whole hole": -0.12}, "mean energy": {"r²SCAN, whole hole": 0.02, "r²SCAN, half a hole": -0.01, "LAK, whole hole": -0.01}}, "run_times": ["r²SCAN ground state, with core levels and field gradients, in VASP, 2 runs (167 to 168 atoms): 411 to 628 s each on 16 vCPUs (Intel Xeon).", "r²SCAN single point with a core hole, and its absorption at that density, in VASP, 2 runs (167 to 168 atoms): 949 to 1,653 s each on 16 vCPUs (AMD EPYC, Intel Xeon).", "r²SCAN single point with half a core hole, and its absorption at that density, in VASP, 2 runs (167 to 168 atoms): 1,200 to 1,608 s each on 16 vCPUs (AMD EPYC, Intel Xeon).", "LAK single point with a core hole, and its absorption at that density, in VASP, 2 runs (167 to 168 atoms): 1,812 to 2,113 s each on 16 vCPUs (Intel Xeon).", "LAK ground state, with core levels and field gradients, in VASP, 2 runs (167 to 168 atoms): 465 to 666 s each on 16 vCPUs (AMD EPYC, Intel Xeon)."]}